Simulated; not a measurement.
{"formula": "Ca2Ru2Ga3", "space_group": "C2/m", "property": "optical response and colour of a metal", "method": {"name": "r²SCAN", "program": "dft", "known_error": "In our tests on 21 metals, its reflectance near 633 nm missed the measured one by 4 percentage points in the median, but by 19 to 28 in copper, TiN and AuAl₂, and in an earlier test by 38 in VN."}, "notes": ["The spectrum is that of independent particles, without local fields or spin–orbit coupling. The free electrons' damping isn't calculated, but taken as 0.1 eV. The transitions between bands are smeared by 0.1 eV, and their lifetimes, which would smooth peaks and dips, are left out.", "A reflectance is a flat surface's at normal incidence, and the colour is that of its mirror reflection in daylight. They and ε are means over polarisations. The film is free-standing and has that mean ε, and the sunlight is AM1.5G. The sphere is far smaller than the wavelength, and a value for a range is a mean over photon energy.", "The lowest plasmon is taken as the first energy at which ε₁ rises through zero with an ε₂ under 2, or under 5 if that zero is sharp. The strongest peak of energy loss can lie far higher. Over 8 eV ε₁ often grazes zero, so the plasmon can be many eV wide, and another zero could have counted. Its energy hasn't been tested against measurement."], "values": {"unscreened_plasma_energy_of_free_electrons_eV": 3.4, "least_unscreened_plasma_energy_over_polarisations_eV": 2.21, "polarisation_of_plasmon_and_onset": "in the direction in which the crystal conducts best", "lowest_plasmon_eV": 14.31, "interband_onset_eV": null, "reflectance_percent": {"450 nm": 41, "550 nm": 50, "633 nm": 54, "650 nm": 55}, "permittivity_at_633_nm": {"ε1": -4.0, "ε2": 16}, "interband_ε2": {"0.5 eV": 47, "0.75 eV": 24, "1 eV": 26, "1.25 eV": 24, "1.5 eV": 22, "2 eV": 15, "3 eV": 9.7, "5 eV": 6.2}, "plasmonic_quality_−ε1/ε2_at_633_nm": 0.25, "colour_CIELAB": {"L*": 76, "a*": 2, "b*": 8, "C*": 9}, "sunlight_absorbed_by_an_opaque_piece_percent": 47, "daylight_through_a_10_nm_film_percent": 35, "width_of_hyperbolic_range_eV": 0.0, "absorption_of_a_small_sphere_in_water_um2_per_um3": {"400 to 700 nm": 20, "700 to 1350 nm": 6.1}, "mean_interband_ε2_from_800_to_2500_nm": 26}, "structure": {"cell": {"a": 10.57, "b": 3.894, "c": 7.454, "beta": 116.16}, "sites": [["Ca", "4i", 0.3599, 0, 0.2334], ["Ru", "4i", 0.3742, 0, 0.7947], ["Ga", "2a", 0, 0, 0], ["Ga", "4i", 0.1554, 0, 0.4447]], "relaxed_in": "r²SCAN", "starting_structure": "a calculated one from the Open Quantum Materials Database"}, "ground_state": {"method": "r²SCAN", "program": "dft", "energy_above_hull_meV_per_atom": 53, "magnetic_order": "none"}, "notes_on_the_results": {"notes": ["The free electrons' plasma energy is 3.40 eV (4.5 along b, 3.0 at 57° from a and 2.2 at 31° from c). The plasmon is given for light polarised in the direction in which the crystal conducts best. That polarisation's ε₁ first rises through zero at 1.19 eV, but with an ε₂ of 27 that is too damped to count as a plasmon. The lowest zero that is sharp, or has little loss, is the plasmon at 14.31 eV.", "For light polarised in the direction in which the crystal conducts best, the ε₂ of the transitions between bands is already over 1 at 0.3 eV, the lowest energy that is looked at, so no onset is given. A clear window, in which it stays under 1 just above the plasmon, is looked for only where the plasmon lies under 5 eV.", "At 633 nm, by axis, ε is −9.9 + 20i along b, −6.1 + 16i at 55° from c and 4.1 + 12i at 29° from a. Depending on the polarisation, the reflectance runs from 40 to 65%, a contrast of 25 points.", "The absorption of a small sphere of it in water has no strong, clear peak between 0.5 and 5 eV, but rises to 69 μm² per μm³ by 5 eV. The sphere's plasmon needs ε₁ near −3.5 and a small ε₂.", "From 4.21 eV to 7.15 eV, ε₁ is negative for one polarisation and positive for another, and that is the widest of several such stretches. But to count as hyperbolic it has to be larger in size than ε₂ in both, and no such range is 0.05 eV wide. Within that stretch it comes nearest at 4.79 eV, where ε is −2.3 + 5.5i along b and 2.3 + 5.6i at 26° from a."]}, "run_times": {"this_property": ["r²SCAN single point with independent-particle optics (7 atoms, 450 k-points, 108 bands, k·p interpolation between the k-points): 1.7 min on 4 vCPUs (AMD EPYC)."]}}